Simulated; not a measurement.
{"formula": "Mg2Ir2Ge", "space_group": "Immm", "property": "optical response and colour of a metal", "method": {"name": "r²SCAN", "program": "dft", "known_error": "In our tests on 21 metals, its reflectance near 633 nm missed the measured one by 4 percentage points in the median, but by 19 to 28 in copper, TiN and AuAl₂, and in an earlier test by 38 in VN."}, "notes": ["The spectrum is that of independent particles, without local fields or spin–orbit coupling. The free electrons' damping isn't calculated, but taken as 0.1 eV. The transitions between bands are smeared by 0.1 eV, and their lifetimes, which would smooth peaks and dips, are left out.", "A reflectance is a flat surface's at normal incidence, and the colour is that of its mirror reflection in daylight. They and ε are means over polarisations. The film is free-standing and has that mean ε, and the sunlight is AM1.5G. The sphere is far smaller than the wavelength, and a value for a range is a mean over photon energy.", "The lowest plasmon is taken as the first energy at which ε₁ rises through zero with an ε₂ under 2, or under 5 if that zero is sharp. The strongest peak of energy loss can lie far higher. Over 8 eV ε₁ often grazes zero, so the plasmon can be many eV wide, and another zero could have counted. Its energy hasn't been tested against measurement."], "values": {"unscreened_plasma_energy_of_free_electrons_eV": 5.49, "least_unscreened_plasma_energy_over_polarisations_eV": 4.13, "polarisation_of_plasmon_and_onset": "along a", "lowest_plasmon_eV": 18.66, "interband_onset_eV": null, "reflectance_percent": {"450 nm": 42, "550 nm": 49, "633 nm": 52, "650 nm": 53}, "permittivity_at_633_nm": {"ε1": -1.7, "ε2": 12}, "interband_ε2": {"0.5 eV": 40, "0.75 eV": 19, "1 eV": 13, "1.25 eV": 13, "1.5 eV": 17, "2 eV": 12, "3 eV": 8.3, "5 eV": 11}, "plasmonic_quality_−ε1/ε2_at_633_nm": 0.14, "colour_CIELAB": {"L*": 75, "a*": 0, "b*": 8, "C*": 8}, "sunlight_absorbed_by_an_opaque_piece_percent": 45, "daylight_through_a_10_nm_film_percent": 36, "width_of_hyperbolic_range_eV": 0.0, "absorption_of_a_small_sphere_in_water_um2_per_um3": {"400 to 700 nm": 21, "700 to 1350 nm": 7.5}, "mean_interband_ε2_from_800_to_2500_nm": 18}, "structure": {"cell": {"a": 3.852, "b": 5.524, "c": 8.007}, "sites": [["Mg", "4i", 0, 0, 0.3004], ["Ir", "4g", 0, 0.2669, 0], ["Ge", "2b", 0, 0.5, 0.5]], "relaxed_in": "r²SCAN", "starting_structure": "a calculated one from the Open Quantum Materials Database"}, "ground_state": {"method": "r²SCAN", "program": "dft", "energy_above_hull_meV_per_atom": 9, "magnetic_order": "none"}, "notes_on_the_results": {"notes": ["The free electrons' plasma energy is 5.49 eV (6.9 along a, 5.1 along b and 4.1 along c). The plasmon is given for light polarised along a, where the crystal conducts best. That polarisation's ε₁ first rises through zero at 4.18 eV, but with an ε₂ of 6.0 that is too damped to count as a plasmon. The lowest zero that is sharp, or has little loss, is the plasmon at 18.66 eV.", "Up to 8 eV, the mean ε₂ of the transitions between bands has local peaks of 17 at 1.5 eV and 12 at 5.1 eV. For light polarised along a, the ε₂ of the transitions between bands is already over 1 at 0.3 eV, the lowest energy that is looked at, so no onset is given. A clear window, in which it stays under 1 just above the plasmon, is looked for only where the plasmon lies under 5 eV.", "At 633 nm, by axis, ε is −11 + 15i along a, −1.9 + 9.6i along b and 8.3 + 13i along c. Depending on the polarisation, it reflects 68% along a, 46% along b and 41% along c, a contrast of 27 points.", "Between 0.5 and 5 eV, a small sphere of it in water absorbs with its most prominent peak at 4.08 eV, where its cross-section for each volume is 38 μm² per μm³ and ε is −0.73 + 6.2i for the polarisation that absorbs most. The sphere's plasmon needs ε₁ near −3.5 and a small ε₂.", "From 1.12 eV to 4.18 eV, ε₁ is negative for one polarisation and positive for another, and that is the widest of several such stretches. But to count as hyperbolic it has to be larger in size than ε₂ in both, and no such range is 0.05 eV wide. Within that stretch it comes nearest at 1.72 eV, where ε is −17 + 19i along a, −4.1 + 12i along b and 9.4 + 10i along c."]}, "run_times": {"this_property": ["r²SCAN single point with independent-particle optics (5 atoms, 768 k-points, 36 empty bands, k·p interpolation between the k-points): 11 min on 4 vCPUs (AMD EPYC)."]}}